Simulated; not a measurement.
{"series": "Substitutes for N, and its vacancy, at the perfect screw dislocation (glide set) in c-BN", "what_changes": "the defect", "about": "These values are gathered from the members' own records, and the series may have further members that aren't given here. A pair of members is compared in the methods that have both. The methods disagree on it if two put it in opposite orders, each by more than any stated margin, and it's otherwise too close to tell if one is within that margin. Signs are counted likewise. A percentage is null where the mean size is within the margin. Agreement between methods doesn't show that they're right.", "quantities": [{"quantity": "the binding energy at the best place found, with the Fermi level at mid-gap unless a note says otherwise, in eV (positive for attraction)", "methods_and_checks": ["Plane-wave PAW DFT, on periodic arrays of dislocations 1 to 4 nm apart. r²SCAN relaxed the structures, and the other methods are single points. This kind of calculation missed its small check against measurements. In Si, r²SCAN binds neutral O 44% and neutral B 90% more strongly than measured, and neutral Au 53% more weakly, though measurements average over sites. A weaker check of sites, mostly against images of nitride alloys, passed with 9 of 10: in eight cases in GaN, AlN and diamond (four from one experiment) r²SCAN puts the solute on the observed side of the core, as its size alone would, and in GaN it picks the dislocation that gathers more Al, but not the one that gathers more Mg. Binding energies in other hosts, and the charge levels, are unchecked."], "members": [{"member": "vacancy", "note": "Its charge is +1 at the core and +1 in the perfect crystal.", "r²SCAN": 2.06, "HSE06": 2.08, "dielectric-dependent r²SCAN hybrid": 2.05}, {"member": "H", "note": "Its charge is 0 at the core and +2 in the perfect crystal. Its record lists doubts.", "r²SCAN": 3.51, "HSE06": 3.16, "dielectric-dependent r²SCAN hybrid": 3.37}, {"member": "B", "note": "Its charge is 0 at the core and −1 in the perfect crystal.", "r²SCAN": 2.69, "HSE06": 3.13, "dielectric-dependent r²SCAN hybrid": 2.9}, {"member": "C", "note": "Its charge is −1 at the core and −1 in the perfect crystal.", "r²SCAN": 0.58, "HSE06": 0.58, "dielectric-dependent r²SCAN hybrid": 0.59}, {"member": "O", "note": "Its charge is +1 at the core and +1 in the perfect crystal.", "r²SCAN": 1.49, "HSE06": 1.55, "dielectric-dependent r²SCAN hybrid": 1.55}, {"member": "F", "note": "Its charge is 0 at the core and +2 in the perfect crystal.", "r²SCAN": 3.2, "HSE06": 2.96, "dielectric-dependent r²SCAN hybrid": 2.98}, {"member": "P", "r²SCAN": 0.91, "HSE06": 0.93, "dielectric-dependent r²SCAN hybrid": 0.92}, {"member": "S", "note": "Its charge is +1 at the core and +1 in the perfect crystal.", "r²SCAN": 0.9, "HSE06": 0.91, "dielectric-dependent r²SCAN hybrid": 0.91}, {"member": "As", "r²SCAN": 1.16, "HSE06": 1.18, "dielectric-dependent r²SCAN hybrid": 1.16}, {"member": "Se", "note": "Its charge is +1 at the core and +1 in the perfect crystal.", "r²SCAN": 1.22, "HSE06": 1.23, "dielectric-dependent r²SCAN hybrid": 1.22}], "agreement": {"margin": 0.03, "all methods": {"on_each_member's_sign": {"agree": 10, "disagree": 0}, "on_each_pair's_order": {"agree": 42, "disagree": 1, "too_close_to_tell": 2}}, "HSE06 against r²SCAN": {"on_each_member's_sign": {"agree": 10, "disagree": 0}, "on_each_pair's_order": {"agree": 42, "disagree": 1, "too_close_to_tell": 2}, "mean_difference": -0.001, "mean_absolute_difference_as_percent_of_the_mean_size": 6.6, "mean_absolute_difference_in_changes_between_members_as_percent_of_their_mean_size": 17.2}, "dielectric-dependent r²SCAN hybrid against r²SCAN": {"on_each_member's_sign": {"agree": 10, "disagree": 0}, "on_each_pair's_order": {"agree": 44, "disagree": 0, "too_close_to_tell": 1}, "mean_difference": -0.007, "mean_absolute_difference_as_percent_of_the_mean_size": 3.8, "mean_absolute_difference_in_changes_between_members_as_percent_of_their_mean_size": 10.0}}}]}